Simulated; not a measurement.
{"formula": "TaV2Au2", "space_group": "I4/mmm", "property": "magnetic ordering temperature, exchange couplings and magnons", "method": {"name": "r²SCAN linear response, with a classical Monte Carlo", "program": "The DFT code and UppASD 6.0.2"}, "notes": ["The spins are turned slightly, with all the electrons free to relax, and the energy is mapped on E = −Σ J e·e over pairs of unit vectors, so a positive J favours parallel spins.", "The Curie–Weiss temperature is much rougher than an ordering temperature, and can have the wrong sign where couplings compete.", "A coupling's neighbours are the number of such pairs that an atom of its first site has, on average.", "The values leave out spin–orbit coupling.", "The remaining notes are on the crystal's structure and ground state.", "r²SCAN can give a metal moments that are too large, or that the real one lacks, and can choose the wrong order.", "r²SCAN's large moments on V made several metals' volumes over 5% too large in our tests."], "caution": "Some of these results are doubtful; see the notes after them.", "structure": {"cell": {"a": 3.274, "c": 15.145}, "sites": [["Ta", "2a", 0, 0, 0], ["V", "4e", 0, 0, 0.4028], ["Au", "4e", 0, 0, 0.1952]], "relaxed_in": "r²SCAN", "starting_structure": "a calculated one from the Open Quantum Materials Database"}, "values": {"neel_temperature_K": 751, "mean_field_temperature_K": 1480, "curie_weiss_temperature_K": -1480, "model_keeps_the_order": true, "magnon_bandwidth_meV": 513, "fastest_magnon_speed_km_per_s": 150, "mean_spins_with_what_they_induce_μB": {"V": 1.74}, "chief_couplings": [{"pair": "V–V", "distance_Å": 2.95, "neighbours": 1, "spins": "opposed", "J_meV": -124.9}, {"pair": "V–V", "distance_Å": 3.27, "neighbours": 4, "spins": "opposed", "J_meV": -33.8}, {"pair": "V–V", "distance_Å": 4.4, "neighbours": 4, "spins": "parallel", "J_meV": 12.5}, {"pair": "V–V", "distance_Å": 4.63, "neighbours": 2, "spins": "parallel", "J_meV": 11.6}, {"pair": "V–V", "distance_Å": 4.63, "neighbours": 2, "spins": "parallel", "J_meV": 7.1}, {"pair": "V–V", "distance_Å": 5.17, "neighbours": 2, "spins": "parallel", "J_meV": -13.9}, {"pair": "V–V", "distance_Å": 5.17, "neighbours": 2, "spins": "opposed", "J_meV": -9.8}, {"pair": "V–V", "distance_Å": 5.49, "neighbours": 4, "spins": "opposed", "J_meV": -15.7}]}, "ground_state": {"method": "r²SCAN", "program": "dft", "energy_above_hull_meV_per_atom": 24, "magnetic_order": "antiferromagnetic"}, "notes_on_the_results": {"notes": ["The state that began with all its spins parallel has lost its moments, and lies 131 meV per spin above this order in r²SCAN, which is far less than parallel spins do in the model. So its spins don't follow the model, and none of these values can be relied on.", "In this calculation it is a metal.", "All of one atom's couplings add up to: V +365 meV. In such a sum each counts as positive where it favours this order. The model fades them out between 12 and 24 Å, and each sum is of the faded ones, though the chief couplings are given whole. Pairs that the crystal's symmetry relates have different couplings in this order, which no Heisenberg model on a rigid lattice would give. The couplings are therefore averaged, and then add up to: V +382 meV. In the model, parallel spins lie 382 meV per spin above this order, with the structure held.", "In the model this order is stable against every small turn, so no spiral, canting or other order lies lower. That is for the averaged couplings. With those that were calculated, a small turn lowers this order's energy. But the DFT code, with all the couplings that its k-mesh gives and none faded out, warned that the order is unstable. So it is doubtful that the order holds, though the model keeps it.", "In one direction its order has next to no stiffness, since its layers or chains are hardly coupled or since couplings cancel, and a lone layer or chain of such spins never quite orders. So the Monte Carlo's figure is only an estimate: the temperature at which the order spreads across the finite sample that was simulated, or across one of its layers. Whether and where the real crystal orders would depend on its anisotropy and on quantum fluctuations, which are left out.", "The magnons are from linear spin-wave theory without anisotropy. The long waves' speed in the slowest direction couldn't be settled. The higher magnons would be broadened by the electrons' spin flips.", "The response is on a k-mesh of 648 points, with a smearing of 0.1 eV.", "A metal's distant couplings converge slowly. In our test on 142 metals of up to 16 atoms, by the force theorem, a k-mesh 1.5 times as fine, with the couplings faded out by 36 Å, changed the mean-field temperature by a median 1%. It changed those stiffnesses and magnon speeds that we would give as values by a median 3%, and one in ten by over 14%, and it reversed the order's stability against small turns in 9 of the metals."]}, "run_times": {"this_property": ["r²SCAN single point (10 atoms, 120 k-points, spin-polarised, light settings): 15 s on 4 vCPUs (AMD EPYC).", "r²SCAN single point with exchange couplings (10 atoms, 648 k-points, spin-polarised): 13 min on 8 vCPUs (Intel Xeon).", "UppASD, classical Heisenberg Monte Carlo temperature scan with the model's ground state and spin waves (4 spins and 2,842 couplings per cell, supercells of some thousands of spins): 11 min on 4 vCPUs (AMD EPYC).", "Together these used 2.5 vCPU-hours."]}}